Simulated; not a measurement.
{"fragment": "H2", "formula": "H2", "covered_by": "O*, 15 in the cell, or 12.1 a nm²", "face": "tetragonal WSi₂(112)", "about": "Part of a network of reactions for the thermal atomic layer deposition of WSi2 on itself. The slab was cut from the crystal at rev-vdW-DF2's lattice (a = 3.226, c = 7.858 Å), and is 8.4 Å thick, with its lowest 57% of atoms held and Si outermost. In rev-vdW-DF2 it had the lowest surface energy of 19 endings of 9 low-index faces that aren't polar, each in its smallest cell, at chemical potentials midway between those of the film's equilibria with its two neighbouring solids. In rev-vdW-DF2's tests of this slab with Cl, CO and an adatom, a finer k-mesh than the energies' moved an energy of adsorption by up to 0.005 eV (0.3%), a wider cell (where the site was the same) by 0.04 eV (2.4%), and more held layers by 0.09 eV (5.5%), where the percentages are of those energies' mean size. Its outer atoms shift off their symmetric places, in patterns that lie within 0.02 eV a cell of one another. The film is taken to be this form of the crystal, though it may grow in another, or be amorphous.", "method": "Plane-wave PAW DFT in our DFT code. rev-vdW-DF2 made the structures and vibrations, from starts that learned potentials proposed, and r²SCAN+rVV10, optB88-vdW and RPBE are single points on those structures. optB88-vdW is close kin to rev-vdW-DF2, so their agreement shows little. RPBE has no dispersion, so it binds large fragments too weakly, to the slab and to each other. A star marks what is adsorbed. Energies are electronic, with no zero-point energy unless they say so. PET-MAD ran with D3 dispersion. The slab is W24Si60, with its lowest 48 atoms held, in a cell of 1.24 nm² by 25 Å, with a dipole correction. Its k-mesh is 2×2 shifted for structures and 3×3 for energies, which are extrapolated from a Gaussian smearing of 0.2 eV. Each energy had a search for lower electronic states. rev-vdW-DF2's also tested for a magnet, and the other methods have spin only where it found one. In a bond or a structure the slab's atoms are marked (s) and the layer's (l), and z is from the slab's highest atom under the layer alone. Atoms count as bonded within 1.22 times the sum of their covalent radii plus 0.1 Å, and hollows of different stacking aren't told apart. Wavenumbers are with the slab held still, so by the reduced mass the stretch of a bond to one of its atoms is too low, by up to about half where that atom is much the lighter. The layer is held still too, so the stretch of a heavy atom's bond to one of its light atoms can be several times too low. The layer's copies are spectators, and whatever the equation names is added to them. Every structure has that same count, which stay whole on the slab but are arranged anew, and its energy is taken against the layer alone, as its own search arranged it, which needn't be the lowest way. What is added can squeeze the spectators into the rest of a small cell, which can cost more than on a wide face at this coverage. Only a metal atom that is added, bare or in a complex, may bond to spectators, and not if one of its ligands is their like. Any other bond to one counts as another species, and so as another step. Whether such a layer would form, or last at a process's temperature, isn't tested here.", "the_layer_alone_in_rev-vdW-DF2": {"copies_by_their_bonds": {"O to 2 Si": 9, "O to 2 Si and 1 W": 6}, "copies_under_a_slab_atom": 3, "it_rebuilds_the_face": "It moves atoms of the slab by up to about 1.4 Å."}, "known_errors": ["Against 9 binding energies of H, O and small molecules on Ru, Rh and Ir, derived from measurements, the mean absolute error was 0.33 eV (29% of the mean size) in rev-vdW-DF2, 0.49 (43%) in r²SCAN+rVV10, 0.33 (29%) in optB88-vdW and 0.29 (25%) in RPBE. In rev-vdW-DF2, all of them were too strong. RPBE's error is mostly that of NH₃ and two alkanes, which it binds too weakly or not at all. In rev-vdW-DF2, 7 differences between them of over 0.2 eV (0.61 on average) were 25% off, and 100% had the right sign. So rev-vdW-DF2 missed our pass mark (0.2 eV and 25%, with differences under 50% off and 85% right in sign). Trends between faces are barely tested. No measured case had a halogen, a precursor or a large ligand, or was on Mo or a compound.", "That check is of clean faces. Among spectators only two values were checked, water's binding among O on Ru and CO's barrier to burning among O on Rh (with 0.44 of a layer, against the measured 0.5), and the mean absolute error was 0.18 eV (20% of the mean size) in rev-vdW-DF2, 0.33 (37%) in r²SCAN+rVV10, 0.18 (21%) in optB88-vdW and 0.27 (30%) in RPBE. These are too few for a pass.", "A lower arrangement may exist. A fragment that is no step's reactant has seldom had such a start.", "Of 161 random states and tops on covered faces, a search twice as long from another seed found one lower by over 0.1 eV for 29 (18%), by 1.12 eV at most, and only a higher one for 25. It found one for 1 of the 2 that had none.", "In 14 random cases with no spin in the narrower cells, VASP's r²SCAN+rVV10 gave the saddles' heights over their two ends within 0.008 eV of this program's on average (1.0% of their mean size), and 0.04 eV at worst."], "search": "The learned potential PET-MAD relaxed 112 starts, and then 64 changes to the lowest. The starts brought the free molecule down onto the layer or into a hole in it, or took its poses from the clean face, so a lower form may lie behind a barrier. Some were set aside, as one of the slab's atoms left its site (7 starts); it bonded to a spectator (1 start). Another learned potential relaxed the lowest again. DFT relaxed 5 of the proposed structures.", "reaction": "H2(g) → H2*", "its_energy_eV": {"covered": {"rev-vdW-DF2": -0.1, "r²SCAN+rVV10": -0.1, "optB88-vdW": -0.12, "RPBE": 0.02, "range": "0.14 eV, of values near zero (0.02 eV without RPBE)", "signs": "too near zero to tell"}, "clean": {"rev-vdW-DF2": -0.06, "r²SCAN+rVV10": -0.06, "optB88-vdW": -0.08, "RPBE": 0.02}}, "rise_from_the_clean_face_eV": {"rev-vdW-DF2": -0.03, "r²SCAN+rVV10": -0.04, "optB88-vdW": -0.04, "RPBE": 0.01, "range": "0.05 eV, of values near zero (0.01 eV without RPBE)", "signs": "too near zero to tell"}, "in_rev-vdW-DF2": {"bonded": "it lies clear of the slab", "bonded_on_the_clean_face": "no bond to the slab", "bonds_to_the_slab_Å": "none, and the nearest contact is 3.24 Å", "own_bonds_Å": {"H1–H2": 0.75}, "bader_charge_e": 0.0, "bader_charges_e": {"H1": -0.0, "H2": 0.0}, "work_function_eV": {"the_layer_alone": 5.66, "with_it": 5.63}, "wavenumbers_cm-1": "111 127 156 217 287 4257", "to_the_nearest_spectators_Å": ["H2–O(l) 2.84", "H1–O(l) 3.07", "H2–O(l) 3.31"], "structure_Å": "H1 0.00 0.00 2.26; H2 0.16 -0.73 2.21; O(l) 0.80 -3.00 0.61; O(l) 1.51 1.12 -0.17; O(l) -1.69 -2.10 -0.16"}, "notes_on_the_results": {"doubts": ["H2*, with the layer, moves an atom of the slab by about 1.43 Å, so it doesn't simply lie on the face as that was cut."]}, "run_times": ["a search for a fragment's layers with the learned potential PET-MAD (113 atoms): 4,256 s on 16 vCPUs (AMD EPYC).", "anneals by molecular dynamics, and relaxations with a learned potential, and not DFT (99 atoms): 131 s on one shared H100.", "relaxations with a learned potential, and not DFT, 2 runs (99 to 101 atoms): 2 s each on one shared H100.", "rev-vdW-DF2 relaxation of a slab in our DFT code, 7 runs (99 to 101 atoms): 96 to 286 s each on 16 vCPUs (AMD EPYC, Intel Xeon).", "rev-vdW-DF2 single point on a slab in our DFT code, with a search for lower electronic states, 3 runs (99 to 101 atoms): 31 to 345 s each on 16 vCPUs (AMD EPYC, Intel Xeon).", "a search for a fragment's poses with the learned potential PET-MAD (86 atoms): 230 s on 16 vCPUs (AMD EPYC).", "a search for a fragment's poses among spectators with the learned potential PET-MAD (101 atoms): 1,651 s on 16 vCPUs (Intel Xeon).", "r²SCAN+rVV10 single point on a slab in our DFT code, with a search for lower electronic states, 2 runs (99 to 101 atoms): 160 to 162 s each on 16 vCPUs (AMD EPYC, Intel Xeon).", "optB88-vdW single point on a slab in our DFT code, with a search for lower electronic states, 2 runs (99 to 101 atoms): 53 to 58 s each on 16 vCPUs (AMD EPYC).", "RPBE single point on a slab in our DFT code, with a search for lower electronic states, 2 runs (99 to 101 atoms): 33 to 61 s each on 16 vCPUs (AMD EPYC).", "rev-vdW-DF2 force constants of an adsorbate by finite differences in our DFT code (101 atoms): 157 s on 16 vCPUs (AMD EPYC)."]}